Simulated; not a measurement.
{"material": "amorphous SiO₂/largely crystalline HfO₂ with an oxide layer of 50% Sr and 50% Y", "family": "dipole layers between amorphous silica and largely crystalline hafnia", "design": {"dopant": "Sr", "codopant": "Y", "share": 50}, "added_cations_1e14_per_cm2": {"Sr": 3.63, "Y": 3.63}, "method": "Learned potentials made this structure. NEP89 quenched the two films, and PET-MAD relaxed them, and then, with every mass set to 25 u, melted the middle of the stack at 5000 K, held it at 3200 K for 4.5 ps, cooled it to 1400 K in 9 ps and then to 100 K, and relaxed it. r²SCAN at 500 eV (PAW, Γ point, dipole correction) then relaxed it for up to 12 steps, towards 0.12 eV/Å. Atoms tagged 0 stayed where the potentials put them, and those tagged 2 moved as one body. The undoped stacks' and crystalline oxides' values were calculated beforehand in the DFT code, with the same PAW files. A threshold shift is the vacuum step of a blank, which is the same stack with a layer of HfO₂, less this stack's.", "check_against_measurements": "This method missed its check: for six elements, differences between mean shifts were 0.32 V off, where 0.25 was allowed and predicting no change gives 0.44. That supports a large change's direction, and not its size. The other quantities are unchecked. Measured with Sr alone, in other stacks: the most negative of five caps of unknown dose (Kirsch et al., Applied Physics Letters, 2008), whose shifts were 0.25 to 0.6 V in size (Sivasubramani et al., VLSI Symposium 2007). Measured with Y alone, in other stacks: −0.14 V for 0.1 nm of its oxide, and −0.22 V for 0.7 nm (Zheng et al., IEEE Transactions on Electron Devices, 2022).", "limits": "There is no silicon channel, gate metal or fixed charge, and the layer was put at the interface by hand. The potentials have no explicit long-range electrostatics. PET-MAD's energies favour large dipoles more than r²SCAN's do, so it probably exaggerates differences between layers. The slab's free faces can set its gap. The melt's height is fixed by an assumed volume for each oxide, which the added thickness mostly repeats.", "note": "This is one small glass. Its step scatters from glass to glass by 0.6 to 1.2 V, depending on the layer, so only the mean of many is a prediction. A state's shares are as the DFT code divides it among the atoms, and another division would give other shares.", "zero_of_the_shifts": "The blank only adds HfO₂ to HfO₂, which should shift nothing, yet its vacuum step lies 0.26 ± 0.05 V from that of the stack with no layer, for an unknown cause. So the zero of these shifts is unsure by about that much, and those from the blank were mostly more negative than the measured ones.", "threshold_shift_of_all_cells_V": {"mean": -0.611, "standard_error": 0.078, "cells": 128, "mean_from_the_stack_with_no_layer": -0.346}, "r2SCAN": {"vacuum_step_hafnia_less_silica_eV": -1.75, "slab_gap_eV": 3.573, "highest_filled_state_shares": {"Si": 0.04, "O": 0.93, "Hf": 0.0, "Y": 0.0, "Sr": 0.02}, "lowest_empty_state_shares": {"Si": 0.0, "O": 0.39, "Hf": 0.61, "Y": 0.0, "Sr": 0.0}, "threshold_shift_V": 0.331, "largest_force_left_eV_per_angstrom": 0.075, "dopants": {"Sr": {"effective_coordination_number": 4.6, "oxygen_bond_angstrom": 2.506, "share_of_its_oxygens_on_Si": 0.59, "share_of_its_oxygens_on_Hf": 0.47}, "Y": {"effective_coordination_number": 5.77, "oxygen_bond_angstrom": 2.282, "share_of_its_oxygens_on_Si": 0.43, "share_of_its_oxygens_on_Hf": 0.76}}, "Si_O_Si_bridges": 42, "oxygens_on_one_Si": 13, "O_O_bonds": 0}, "structure_from_the_learned_potentials": {"cell_angstrom": [10.5, 10.5, 29.0], "elements": "Si O O Si Si Si Si O O Si Si O Si O O O O O O Si O O Si O O O O Si O Si O Si O O O O O O Si O O O Si O Si O Si Si O Si O Si Si O O Si O O O O O O O Si O Si O O O O O O O O O Hf Hf Hf O O O Hf O Hf O Hf O Hf Hf Hf O O O Hf O O Hf Hf O O Hf Hf O O O Hf O O Hf O O Hf O O O O O Hf Hf O O Hf O O Hf O O Hf Hf O O O O O O O O O O O Hf O O O Y Sr O O O Sr O Sr Y O Y Sr O O O O O Y", "tags": "000110000011010101110110011001011111011101001111100011011110010010101010121212222212222122112112112121211122111211212122112212222111211211211122111111111111111111", "positions_angstrom": [[0.76, 0.581, 5.823], [4.452, 4.374, 7.989], [8.65, 3.185, 6.712], [3.646, 2.254, 10.792], [9.583, 3.449, 10.305], [4.683, 7.5, 6.523], [5.706, 1.906, 5.916], [0.191, 9.733, 6.53], [2.17, 0.05, 5.171], [8.631, 1.666, 6.123], [6.19, 6.949, 10.527], [2.088, 8.356, 9.918], [9.533, 9.768, 7.673], [7.549, 4.845, 16.091], [4.379, 6.017, 5.91], [0.404, 3.735, 11.212], [1.183, 1.844, 6.749], [9.989, 1.854, 10.159], [8.202, 3.616, 11.189], [7.61, 4.959, 11.953], [5.341, 3.475, 5.651], [5.578, 10.378, 9.606], [6.393, 5.284, 14.965], [3.704, 10.429, 7.426], [3.813, 7.754, 7.879], [6.866, 7.958, 11.555], [6.318, 5.427, 11.086], [9.352, 4.511, 7.316], [2.787, 3.875, 6.012], [9.48, 2.23, 13.953], [4.206, 8.718, 5.532], [10.256, 5.263, 14.719], [10.339, 9.659, 9.072], [10.375, 5.022, 16.373], [6.936, 4.918, 13.484], [4.297, 9.672, 11.944], [7.197, 1.58, 5.373], [8.875, 5.959, 11.953], [3.226, 4.386, 9.074], [4.923, 1.668, 11.573], [8.646, 0.603, 7.366], [3.734, 3.858, 10.502], [1.56, 3.396, 6.96], [2.054, 3.38, 8.505], [3.291, 7.402, 9.362], [0.016, 1.699, 12.878], [0.715, 9.233, 10.369], [0.681, 1.734, 11.356], [2.599, 5.886, 9.341], [7.62, 7.162, 7.671], [9.89, 1.242, 5.13], [4.726, 0.668, 8.456], [5.4, 0.073, 11.274], [2.297, 2.06, 11.655], [8.622, 8.436, 7.668], [7.051, 0.488, 13.592], [7.042, 6.905, 9.135], [3.654, 1.521, 9.348], [6.266, 6.888, 15.426], [9.582, 4.357, 8.912], [0.354, 4.46, 6.681], [8.178, 9.898, 14.172], [4.675, 0.869, 5.196], [4.265, 4.461, 6.365], [7.912, 1.902, 13.68], [3.661, 10.243, 5.801], [4.6, 7.261, 10.287], [8.454, 5.859, 7.087], [10.423, 8.251, 11.393], [5.608, 1.663, 7.533], [5.104, 4.492, 15.513], [6.298, 7.531, 6.784], [9.818, 5.041, 20.049], [6.535, 1.578, 23.868], [7.326, 9.056, 16.737], [5.097, 1.576, 22.342], [6.305, 10.264, 19.664], [10.352, 5.072, 22.338], [6.209, 10.325, 22.055], [8.98, 5.07, 23.806], [3.683, 6.832, 21.862], [10.347, 1.576, 22.339], [7.589, 1.538, 16.637], [5.094, 8.578, 22.347], [3.681, 10.33, 21.859], [7.682, 10.325, 23.44], [8.941, 3.316, 21.854], [3.466, 6.764, 19.622], [7.685, 6.824, 23.44], [7.686, 3.321, 23.438], [10.096, 8.787, 16.079], [1.982, 3.607, 18.029], [3.724, 8.582, 23.82], [3.377, 3.458, 19.655], [10.188, 7.007, 18.204], [8.935, 6.826, 21.855], [8.796, 10.334, 16.155], [9.446, 10.352, 19.705], [1.283, 8.577, 23.867], [4.836, 5.133, 20.132], [2.432, 6.826, 23.444], [8.866, 3.023, 19.771], [6.218, 3.324, 22.046], [7.815, 1.181, 19.681], [7.871, 8.969, 19.611], [1.378, 1.649, 17.627], [0.968, 3.324, 22.047], [6.541, 5.072, 23.867], [8.647, 3.19, 16.612], [2.233, 6.359, 17.738], [7.612, 3.634, 18.392], [2.434, 3.324, 23.441], [2.266, 10.348, 17.833], [10.066, 0.268, 17.845], [0.961, 6.826, 22.054], [2.449, 8.47, 19.515], [0.959, 10.327, 22.053], [8.898, 7.096, 19.75], [2.43, 10.327, 23.444], [8.976, 8.576, 23.81], [5.046, 10.09, 18.065], [3.372, 10.28, 19.566], [3.725, 1.577, 23.816], [3.69, 3.323, 21.858], [5.273, 8.37, 16.665], [6.21, 6.827, 22.056], [1.288, 5.074, 23.867], [10.346, 8.577, 22.34], [5.101, 5.074, 22.343], [4.581, 3.388, 18.132], [2.184, 5.174, 19.98], [10.278, 8.605, 20.274], [8.932, 10.327, 21.853], [7.577, 6.504, 18.458], [4.984, 1.242, 20.214], [6.536, 8.575, 23.87], [2.445, 1.624, 19.525], [10.285, 1.614, 20.279], [1.283, 1.58, 23.868], [3.548, 8.742, 15.86], [0.727, 5.154, 18.421], [10.066, 3.051, 18.081], [3.729, 5.075, 23.812], [8.975, 1.571, 23.812], [1.5, 8.405, 17.259], [2.742, 4.422, 15.795], [5.68, 0.515, 14.44], [9.315, 6.566, 14.487], [2.463, 1.905, 16.019], [5.097, 1.674, 16.522], [9.457, 3.832, 14.342], [3.285, 0.005, 13.815], [5.96, 5.057, 18.041], [9.862, 1.646, 15.454], [8.639, 8.028, 12.655], [0.953, 5.957, 11.649], [6.867, 0.102, 12.021], [1.193, 5.344, 14.043], [1.038, 0.09, 11.168], [4.982, 8.789, 20.281], [4.781, 7.029, 18.027], [8.565, 7.119, 16.5]]}, "structure_after_r2SCAN": {"cell_angstrom": [10.5, 10.5, 29.0], "elements": "Si O O Si Si Si Si O O Si Si O Si O O O O O O Si O O Si O O O O Si O Si O Si O O O O O O Si O O O Si O Si O Si Si O Si O Si Si O O Si O O O O O O O Si O Si O O O O O O O O O Hf Hf Hf O O O Hf O Hf O Hf O Hf Hf Hf O O O Hf O O Hf Hf O O Hf Hf O O O Hf O O Hf O O Hf O O O O O Hf Hf O O Hf O O Hf O O Hf Hf O O O O O O O O O O O Hf O O O Y Sr O O O Sr O Sr Y O Y Sr O O O O O Y", "tags": "000110000011010101110110011001011111011101001111100011011110010010101010121212222212222122112112112121211122111211212122112212222111211211211122111111111111111111", "positions_angstrom": [[0.76, 0.581, 5.823], [4.452, 4.374, 7.989], [8.65, 3.185, 6.712], [3.766, 2.257, 10.803], [9.697, 3.365, 10.22], [4.683, 7.5, 6.523], [5.706, 1.906, 5.916], [0.191, 9.733, 6.53], [2.17, 0.05, 5.171], [8.631, 1.666, 6.123], [6.207, 6.851, 10.521], [2.121, 8.287, 9.887], [9.533, 9.768, 7.673], [7.871, 4.802, 15.855], [4.379, 6.017, 5.91], [0.524, 3.652, 11.13], [1.183, 1.844, 6.749], [10.166, 1.811, 9.988], [8.325, 3.472, 11.116], [7.737, 4.867, 11.748], [5.341, 3.475, 5.651], [5.632, 10.364, 9.539], [6.691, 5.254, 14.772], [3.704, 10.429, 7.426], [3.813, 7.754, 7.879], [6.83, 7.776, 11.652], [6.405, 5.282, 10.914], [9.352, 4.511, 7.316], [2.787, 3.875, 6.012], [9.658, 2.16, 13.74], [4.206, 8.718, 5.532], [10.535, 5.163, 14.459], [10.349, 9.622, 9.057], [10.682, 4.931, 16.101], [7.141, 4.831, 13.292], [4.415, 9.66, 11.858], [7.197, 1.58, 5.373], [8.969, 5.904, 11.654], [3.241, 4.355, 9.071], [5.076, 1.668, 11.526], [8.646, 0.603, 7.366], [3.796, 3.859, 10.494], [1.56, 3.396, 6.96], [2.054, 3.38, 8.505], [3.327, 7.349, 9.347], [0.108, 1.529, 12.661], [0.801, 9.237, 10.302], [0.858, 1.717, 11.204], [2.603, 5.85, 9.313], [7.62, 7.162, 7.671], [9.89, 1.242, 5.13], [4.726, 0.668, 8.456], [5.515, 0.061, 11.195], [2.44, 2.056, 11.695], [8.622, 8.436, 7.668], [7.267, 0.391, 13.429], [7.059, 6.96, 9.145], [3.687, 1.523, 9.366], [6.621, 6.871, 15.16], [9.582, 4.357, 8.912], [0.354, 4.46, 6.681], [8.43, 9.829, 13.956], [4.675, 0.869, 5.196], [4.265, 4.461, 6.365], [8.074, 1.835, 13.559], [3.661, 10.243, 5.801], [4.615, 7.15, 10.286], [8.454, 5.859, 7.087], [10.521, 8.313, 11.382], [5.608, 1.663, 7.533], [5.409, 4.502, 15.386], [6.298, 7.531, 6.784], [10.178, 4.978, 19.777], [6.881, 1.516, 23.58], [7.671, 8.991, 16.516], [5.443, 1.515, 22.054], [6.657, 10.202, 19.364], [10.698, 5.01, 22.05], [6.555, 10.264, 21.768], [9.326, 5.009, 23.518], [4.029, 6.77, 21.575], [10.693, 1.514, 22.051], [7.903, 1.462, 16.444], [5.44, 8.516, 22.06], [4.027, 10.268, 21.572], [8.028, 10.263, 23.152], [9.287, 3.254, 21.567], [3.819, 6.71, 19.322], [8.031, 6.762, 23.153], [8.031, 3.259, 23.15], [10.413, 8.72, 15.804], [2.328, 3.543, 17.726], [4.069, 8.52, 23.532], [3.708, 3.395, 19.382], [10.54, 6.941, 17.918], [9.281, 6.764, 21.568], [9.116, 10.258, 15.917], [9.786, 10.284, 19.435], [1.629, 8.515, 23.579], [5.181, 5.091, 19.856], [2.778, 6.764, 23.157], [9.212, 2.955, 19.499], [6.564, 3.263, 21.759], [8.157, 1.121, 19.416], [8.219, 8.901, 19.344], [1.702, 1.584, 17.361], [1.314, 3.262, 21.759], [6.886, 5.011, 23.58], [8.953, 3.122, 16.386], [2.589, 6.293, 17.451], [7.947, 3.589, 18.149], [2.78, 3.262, 23.154], [2.586, 10.29, 17.568], [10.404, 0.192, 17.577], [1.307, 6.764, 21.766], [2.804, 8.407, 19.242], [1.305, 10.265, 21.766], [9.257, 7.031, 19.472], [2.776, 10.266, 23.156], [9.321, 8.514, 23.523], [5.372, 10.034, 17.774], [3.719, 10.219, 19.28], [4.071, 1.515, 23.529], [4.036, 3.261, 21.571], [5.59, 8.338, 16.372], [6.556, 6.765, 21.769], [1.634, 5.012, 23.58], [10.692, 8.515, 22.052], [5.447, 5.012, 22.056], [4.942, 3.305, 17.911], [2.524, 5.121, 19.699], [10.634, 8.546, 19.984], [9.277, 10.265, 21.566], [7.93, 6.429, 18.203], [5.327, 1.169, 19.93], [6.881, 8.514, 23.582], [2.787, 1.568, 19.245], [10.633, 1.543, 19.995], [1.628, 1.518, 23.581], [3.82, 8.641, 15.635], [1.089, 5.096, 18.144], [10.4, 2.962, 17.811], [4.075, 5.013, 23.524], [9.321, 1.509, 23.525], [1.83, 8.34, 16.996], [3.034, 4.331, 15.441], [5.923, 0.327, 14.314], [9.601, 6.468, 14.216], [2.775, 1.813, 15.737], [5.44, 1.645, 16.279], [9.699, 3.764, 14.071], [3.429, -0.06, 13.751], [6.286, 5.002, 17.78], [10.132, 1.6, 15.223], [8.724, 7.925, 12.537], [1.001, 5.963, 11.422], [7.021, 0.043, 11.86], [1.46, 5.253, 13.762], [1.299, 0.109, 10.946], [5.332, 8.732, 19.993], [5.146, 6.995, 17.739], [8.902, 7.05, 16.251]]}, "run_times": ["melt and quench of 2 cells with the learned potential PET-MAD, 64 runs (162 atoms): 1,998 to 7,492 s each on 4 vCPUs (AMD EPYC, Intel Xeon).", "r²SCAN relaxation, 128 runs (162 atoms): 122 to 1,138 s each on 16 vCPUs (AMD EPYC, Intel Xeon).", "HSE06 single point, 4 runs (162 atoms): 464 to 1,174 s each on 16 vCPUs (AMD EPYC, Intel Xeon)."]}